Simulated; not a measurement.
{"series": "Responses to fields and strains: Hf0.5Zr0.5O2 with 6 X on cation sites and 3 anion vacancies, in a cell of 32 formula units, stress-free", "what_changes": "the element X", "about": "These values are gathered from the members' own records, and the series may have further members that aren't given here. A pair of members is compared in the methods that have both. The methods disagree on it if two put it in opposite orders, each by more than any stated margin, and it's otherwise too close to tell if one is within that margin. Signs are counted likewise. A percentage is null where the mean size is within the margin. Agreement between methods doesn't show that they're right.", "quantities": [{"quantity": "the polar phase's mean static permittivity", "methods_and_checks": ["DFT, for one domain at 0 K, from structures that the learned potential PET-MAD proposed. Each functional has its own relaxations. Against measurements, the static permittivity of stress-free cells in r²SCAN+rVV10 had errors of −31 to +145% (8 values) in HfO2 and its alloys and −11 to +27% (6 values) in ZrO2 and its alloys."], "members": [{"member": "Al", "r²SCAN+rVV10": 21.0, "r²SCAN": 22.2, "PBEsol": 22.4, "LDA": 21.3, "HSE06": 23.0}, {"member": "Y", "note": "In every method the polar cell lies 25 to 31% of the way from the pure phase to the antipolar phase or the tetragonal phase, so its piezoelectric constants can be far from an undistorted one's. Of two searches for the stress-free polar phase, before any neutral vacancy was added, the less distorted cell was kept, which lay 25% of the way to another phase or variant. The other, at 39%, was 24 meV per formula unit lower in r²SCAN+rVV10.", "r²SCAN+rVV10": 25.5, "r²SCAN": 25.9, "PBEsol": 26.8, "LDA": 30.4, "HSE06": 25.1}, {"member": "La", "note": "In r²SCAN+rVV10, r²SCAN and HSE06 the polar cell lies 25 to 26% of the way from the pure phase to another polar variant or the monoclinic phase, so its piezoelectric constants can be far from an undistorted one's.", "r²SCAN+rVV10": 25.7, "r²SCAN": 26.5, "PBEsol": 26.3, "LDA": 25.0, "HSE06": 25.4}, {"member": "Gd", "note": "In every method the polar cell lies 31 to 33% of the way from the pure phase to the antipolar phase, so its piezoelectric constants can be far from an undistorted one's. Of two searches for the stress-free polar phase, before any neutral vacancy was added, the less distorted cell was kept, which lay 33% of the way to another phase or variant. The other, at 38%, was 24 meV per formula unit lower in r²SCAN+rVV10.", "r²SCAN+rVV10": 26.0, "r²SCAN": 25.4, "PBEsol": 26.9, "HSE06": 24.4}, {"member": "Ga", "r²SCAN+rVV10": 22.6, "r²SCAN": 23.6, "PBEsol": 24.3, "LDA": 22.7, "HSE06": 23.3}, {"member": "Sc", "note": "In every method the polar cell lies 32 to 34% of the way from the pure phase to the tetragonal phase, so its piezoelectric constants can be far from an undistorted one's. Of two searches for the stress-free polar phase, before any neutral vacancy was added, the less distorted cell was kept, which lay 33% of the way to another phase or variant. The other, at 35%, was 9 meV per formula unit lower in r²SCAN+rVV10. The polar phase's ions don't respond linearly to fields of ±1 MV/cm in r²SCAN+rVV10, so its linear values may hold only for much smaller ones.", "r²SCAN+rVV10": 29.3, "r²SCAN": 30.5, "PBEsol": 30.8, "HSE06": 32.7}, {"member": "B", "note": "No value in r²SCAN+rVV10. It relaxed to a structure nearer to the tetragonal phase."}, {"member": "In", "note": "In every method the polar cell lies 31 to 32% of the way from the pure phase to the antipolar phase, so its piezoelectric constants can be far from an undistorted one's. Of two searches for the stress-free polar phase, before any neutral vacancy was added, the less distorted cell was kept, which lay 32% of the way to another phase or variant. The other, at 34%, was 7 meV per formula unit lower in r²SCAN+rVV10.", "r²SCAN+rVV10": 25.4, "r²SCAN": 26.1, "PBEsol": 26.8, "LDA": 26.4, "HSE06": 25.7}, {"member": "Nd", "note": "In every method the polar cell lies 44 to 45% of the way from the pure phase to the tetragonal phase, so its piezoelectric constants can be far from an undistorted one's.", "r²SCAN+rVV10": 26.3, "r²SCAN": 25.9}, {"member": "Sm", "note": "In every method the polar cell lies 31 to 33% of the way from the pure phase to the antipolar phase, so its piezoelectric constants can be far from an undistorted one's. Of two searches for the stress-free polar phase, before any neutral vacancy was added, the less distorted cell was kept, which lay 33% of the way to another phase or variant. The other, at 38%, was 26 meV per formula unit lower in r²SCAN+rVV10.", "r²SCAN+rVV10": 26.8, "r²SCAN": 26.2, "PBEsol": 27.2, "HSE06": 24.9}, {"member": "Dy", "note": "In every method the polar cell lies 31 to 34% of the way from the pure phase to the antipolar phase, so its piezoelectric constants can be far from an undistorted one's. Of two searches for the stress-free polar phase, before any neutral vacancy was added, the less distorted cell was kept, which lay 32% of the way to another phase or variant. The other, at 38%, was 21 meV per formula unit lower in r²SCAN+rVV10.", "r²SCAN+rVV10": 26.6, "r²SCAN": 25.4, "PBEsol": 28.0, "LDA": 32.5, "HSE06": 24.3}, {"member": "Er", "note": "In r²SCAN+rVV10, r²SCAN, LDA and HSE06 the polar cell lies 25 to 32% of the way from the pure phase to the antipolar phase or the tetragonal phase, so its piezoelectric constants can be far from an undistorted one's. Of two searches for the stress-free polar phase, before any neutral vacancy was added, the less distorted cell was kept, which lay 25% of the way to another phase or variant. The other, at 38%, was 22 meV per formula unit lower in r²SCAN+rVV10.", "r²SCAN+rVV10": 25.4, "r²SCAN": 25.6, "PBEsol": 26.6, "LDA": 31.3, "HSE06": 24.9}, {"member": "Yb", "note": "In every method the polar cell lies 33 to 36% of the way from the pure phase to the tetragonal phase, so its piezoelectric constants can be far from an undistorted one's.", "r²SCAN+rVV10": 24.1, "r²SCAN": 24.5, "PBEsol": 25.7, "LDA": 26.8, "HSE06": 23.7}, {"member": "Lu", "note": "In every method the polar cell lies 32 to 34% of the way from the pure phase to the tetragonal phase, so its piezoelectric constants can be far from an undistorted one's.", "r²SCAN+rVV10": 23.8, "r²SCAN": 24.3, "PBEsol": 25.4, "LDA": 25.4, "HSE06": 23.5}, {"member": "Sb", "r²SCAN+rVV10": 25.1, "r²SCAN": 26.0, "PBEsol": 26.8, "LDA": 25.3, "HSE06": 25.8}, {"member": "Bi", "note": "In PBEsol and LDA the polar cell lies 25 to 26% of the way from the pure phase to the antipolar phase, so its piezoelectric constants can be far from an undistorted one's.", "r²SCAN+rVV10": 28.5, "r²SCAN": 29.7, "LDA": 28.2, "HSE06": 28.7}, {"member": "Cr", "note": "Its own record lists a doubt. In r²SCAN+rVV10 the polar cell would deform if it were wholly free, so its permittivity is only that of a held cell.", "r²SCAN": 23.4, "PBEsol": 24.2, "LDA": 23.3, "HSE06": 22.6}, {"member": "Fe", "note": "Its own record lists a doubt. In PBEsol the polar phase's gap is under 0.6 eV, where a functional's error in the gap can weigh heavily on the responses. In the polar phase the DFT code warned of lower_energy_magnetic_state.", "r²SCAN+rVV10": 24.3, "r²SCAN": 25.1, "PBEsol": 27.0, "HSE06": 24.1}, {"member": "Pr", "note": "In every method the polar cell lies 44% of the way from the pure phase to the tetragonal phase, so its piezoelectric constants can be far from an undistorted one's.", "r²SCAN+rVV10": 26.7, "r²SCAN": 26.0}, {"member": "Eu", "note": "In every method the polar cell lies 31 to 33% of the way from the pure phase to the antipolar phase, so its piezoelectric constants can be far from an undistorted one's. Of two searches for the stress-free polar phase, before any neutral vacancy was added, the less distorted cell was kept, which lay 33% of the way to another phase or variant. The other, at 38%, was 25 meV per formula unit lower in r²SCAN+rVV10.", "r²SCAN+rVV10": 26.2, "r²SCAN": 25.7, "PBEsol": 27.0, "HSE06": 24.6}, {"member": "Tb", "note": "In every method the polar cell lies 31 to 33% of the way from the pure phase to the antipolar phase, so its piezoelectric constants can be far from an undistorted one's. Of two searches for the stress-free polar phase, before any neutral vacancy was added, the less distorted cell was kept, which lay 33% of the way to another phase or variant. The other, at 38%, was 23 meV per formula unit lower in r²SCAN+rVV10.", "r²SCAN+rVV10": 26.3, "r²SCAN": 25.4, "PBEsol": 27.2, "HSE06": 24.3}, {"member": "Ho", "note": "In every method the polar cell lies 31 to 34% of the way from the pure phase to the antipolar phase, so its piezoelectric constants can be far from an undistorted one's. Of two searches for the stress-free polar phase, before any neutral vacancy was added, the less distorted cell was kept, which lay 32% of the way to another phase or variant. The other, at 38%, was 20 meV per formula unit lower in r²SCAN+rVV10.", "r²SCAN+rVV10": 26.9, "r²SCAN": 25.7, "PBEsol": 28.2, "LDA": 34.1, "HSE06": 24.3}, {"member": "Tm", "note": "In every method the polar cell lies 33 to 37% of the way from the pure phase to the tetragonal phase, so its piezoelectric constants can be far from an undistorted one's.", "r²SCAN+rVV10": 24.3, "r²SCAN": 24.8, "PBEsol": 26.0, "LDA": 27.8, "HSE06": 24.1}]}, {"quantity": "the polar phase's e33, in C/m²", "methods_and_checks": ["DFT, for one domain at 0 K, from structures that the learned potential PET-MAD proposed. Each functional has its own relaxations. Signs are for an axis along the polarisation, as counted from the fluorite structure. This quantity wasn't checked against measurements in HfO2 or ZrO2."], "members": [{"member": "Al", "r²SCAN": -1.57, "HSE06": -2.27}, {"member": "Y", "note": "In every method the polar cell lies 25 to 31% of the way from the pure phase to the antipolar phase or the tetragonal phase, so its piezoelectric constants can be far from an undistorted one's. Of two searches for the stress-free polar phase, before any neutral vacancy was added, the less distorted cell was kept, which lay 25% of the way to another phase or variant. The other, at 39%, was 24 meV per formula unit lower in r²SCAN+rVV10.", "PBEsol": -0.6, "LDA": -0.09, "HSE06": -0.5}, {"member": "La", "note": "In r²SCAN+rVV10, r²SCAN and HSE06 the polar cell lies 25 to 26% of the way from the pure phase to another polar variant or the monoclinic phase, so its piezoelectric constants can be far from an undistorted one's.", "r²SCAN": -0.55, "HSE06": -0.54}, {"member": "Gd", "note": "In every method the polar cell lies 31 to 33% of the way from the pure phase to the antipolar phase, so its piezoelectric constants can be far from an undistorted one's. Of two searches for the stress-free polar phase, before any neutral vacancy was added, the less distorted cell was kept, which lay 33% of the way to another phase or variant. The other, at 38%, was 24 meV per formula unit lower in r²SCAN+rVV10.", "HSE06": -0.39}, {"member": "Ga", "r²SCAN": -1.46, "PBEsol": -1.41, "LDA": -1.47, "HSE06": -1.6}, {"member": "Sc", "note": "In every method the polar cell lies 32 to 34% of the way from the pure phase to the tetragonal phase, so its piezoelectric constants can be far from an undistorted one's. Of two searches for the stress-free polar phase, before any neutral vacancy was added, the less distorted cell was kept, which lay 33% of the way to another phase or variant. The other, at 35%, was 9 meV per formula unit lower in r²SCAN+rVV10. The polar phase's ions don't respond linearly to fields of ±1 MV/cm in r²SCAN+rVV10, so its linear values may hold only for much smaller ones.", "r²SCAN": 0.43, "PBEsol": 0.02, "HSE06": 0.91}, {"member": "B", "note": "No value in r²SCAN+rVV10. It relaxed to a structure nearer to the tetragonal phase."}, {"member": "In", "note": "In every method the polar cell lies 31 to 32% of the way from the pure phase to the antipolar phase, so its piezoelectric constants can be far from an undistorted one's. Of two searches for the stress-free polar phase, before any neutral vacancy was added, the less distorted cell was kept, which lay 32% of the way to another phase or variant. The other, at 34%, was 7 meV per formula unit lower in r²SCAN+rVV10.", "HSE06": -0.51}, {"member": "Nd", "note": "In every method the polar cell lies 44 to 45% of the way from the pure phase to the tetragonal phase, so its piezoelectric constants can be far from an undistorted one's.", "r²SCAN": -0.17}, {"member": "Sm", "note": "In every method the polar cell lies 31 to 33% of the way from the pure phase to the antipolar phase, so its piezoelectric constants can be far from an undistorted one's. Of two searches for the stress-free polar phase, before any neutral vacancy was added, the less distorted cell was kept, which lay 33% of the way to another phase or variant. The other, at 38%, was 26 meV per formula unit lower in r²SCAN+rVV10.", "r²SCAN": -0.6, "PBEsol": -0.57, "HSE06": -0.53}, {"member": "Dy", "note": "In every method the polar cell lies 31 to 34% of the way from the pure phase to the antipolar phase, so its piezoelectric constants can be far from an undistorted one's. Of two searches for the stress-free polar phase, before any neutral vacancy was added, the less distorted cell was kept, which lay 32% of the way to another phase or variant. The other, at 38%, was 21 meV per formula unit lower in r²SCAN+rVV10.", "r²SCAN": -0.31, "PBEsol": -0.31, "LDA": 0.12, "HSE06": -0.26}, {"member": "Er", "note": "In r²SCAN+rVV10, r²SCAN, LDA and HSE06 the polar cell lies 25 to 32% of the way from the pure phase to the antipolar phase or the tetragonal phase, so its piezoelectric constants can be far from an undistorted one's. Of two searches for the stress-free polar phase, before any neutral vacancy was added, the less distorted cell was kept, which lay 25% of the way to another phase or variant. The other, at 38%, was 22 meV per formula unit lower in r²SCAN+rVV10.", "r²SCAN": -0.54, "PBEsol": -0.53, "LDA": 0.25}, {"member": "Yb", "note": "In every method the polar cell lies 33 to 36% of the way from the pure phase to the tetragonal phase, so its piezoelectric constants can be far from an undistorted one's.", "r²SCAN": -0.35, "PBEsol": -0.42, "HSE06": -0.27}, {"member": "Lu", "note": "In every method the polar cell lies 32 to 34% of the way from the pure phase to the tetragonal phase, so its piezoelectric constants can be far from an undistorted one's.", "r²SCAN": -0.33, "LDA": -0.46, "HSE06": -0.26}, {"member": "Sb", "PBEsol": -1.0, "LDA": -1.06}, {"member": "Bi", "note": "In PBEsol and LDA the polar cell lies 25 to 26% of the way from the pure phase to the antipolar phase, so its piezoelectric constants can be far from an undistorted one's.", "PBEsol": -0.21, "LDA": -0.4, "HSE06": -0.34}, {"member": "Cr", "note": "No value in r²SCAN+rVV10. It's unstable against some strain, so nothing that rests on its stiffness is given. Its own record lists a doubt. In r²SCAN+rVV10 the polar cell would deform if it were wholly free.", "PBEsol": -1.68, "LDA": -1.63, "HSE06": -2.05}, {"member": "Fe", "note": "Its own record lists a doubt. In PBEsol the polar phase's gap is under 0.6 eV, where a functional's error in the gap can weigh heavily on the responses. In the polar phase the DFT code warned of lower_energy_magnetic_state.", "r²SCAN": -1.37, "PBEsol": -1.55, "HSE06": -1.27}, {"member": "Pr", "note": "In every method the polar cell lies 44% of the way from the pure phase to the tetragonal phase, so its piezoelectric constants can be far from an undistorted one's.", "r²SCAN": -0.25}, {"member": "Eu", "note": "In every method the polar cell lies 31 to 33% of the way from the pure phase to the antipolar phase, so its piezoelectric constants can be far from an undistorted one's. Of two searches for the stress-free polar phase, before any neutral vacancy was added, the less distorted cell was kept, which lay 33% of the way to another phase or variant. The other, at 38%, was 25 meV per formula unit lower in r²SCAN+rVV10.", "r²SCAN": -0.53, "PBEsol": -0.48, "HSE06": -0.46}, {"member": "Tb", "note": "In every method the polar cell lies 31 to 33% of the way from the pure phase to the antipolar phase, so its piezoelectric constants can be far from an undistorted one's. Of two searches for the stress-free polar phase, before any neutral vacancy was added, the less distorted cell was kept, which lay 33% of the way to another phase or variant. The other, at 38%, was 23 meV per formula unit lower in r²SCAN+rVV10.", "r²SCAN": -0.37, "PBEsol": -0.31, "HSE06": -0.32}, {"member": "Ho", "note": "In every method the polar cell lies 31 to 34% of the way from the pure phase to the antipolar phase, so its piezoelectric constants can be far from an undistorted one's. Of two searches for the stress-free polar phase, before any neutral vacancy was added, the less distorted cell was kept, which lay 32% of the way to another phase or variant. The other, at 38%, was 20 meV per formula unit lower in r²SCAN+rVV10.", "r²SCAN": -0.26, "PBEsol": -0.18, "LDA": 0.57, "HSE06": -0.21}, {"member": "Tm", "note": "In every method the polar cell lies 33 to 37% of the way from the pure phase to the tetragonal phase, so its piezoelectric constants can be far from an undistorted one's.", "r²SCAN": -0.37, "PBEsol": -0.43, "HSE06": -0.29}]}, {"quantity": "the polar phase's d33 with its plane clamped, in pm/V", "methods_and_checks": ["DFT, for one domain at 0 K, from structures that the learned potential PET-MAD proposed. Each functional has its own relaxations. Signs are for an axis along the polarisation, as counted from the fluorite structure. This quantity wasn't checked against measurements in HfO2 or ZrO2."], "members": [{"member": "Al", "r²SCAN": -5.36, "PBEsol": -4.94, "LDA": -5.08, "HSE06": -8.38}, {"member": "Y", "note": "In every method the polar cell lies 25 to 31% of the way from the pure phase to the antipolar phase or the tetragonal phase, so its piezoelectric constants can be far from an undistorted one's. Of two searches for the stress-free polar phase, before any neutral vacancy was added, the less distorted cell was kept, which lay 25% of the way to another phase or variant. The other, at 39%, was 24 meV per formula unit lower in r²SCAN+rVV10.", "PBEsol": -1.71, "LDA": -0.29}, {"member": "La", "note": "In r²SCAN+rVV10, r²SCAN and HSE06 the polar cell lies 25 to 26% of the way from the pure phase to another polar variant or the monoclinic phase, so its piezoelectric constants can be far from an undistorted one's.", "r²SCAN": -1.74, "PBEsol": -1.21, "HSE06": -1.61}, {"member": "Gd", "note": "In every method the polar cell lies 31 to 33% of the way from the pure phase to the antipolar phase, so its piezoelectric constants can be far from an undistorted one's. Of two searches for the stress-free polar phase, before any neutral vacancy was added, the less distorted cell was kept, which lay 33% of the way to another phase or variant. The other, at 38%, was 24 meV per formula unit lower in r²SCAN+rVV10.", "r²SCAN": -1.16, "PBEsol": -0.91, "HSE06": -0.95}, {"member": "Ga", "r²SCAN": -4.87, "PBEsol": -4.95, "LDA": -4.86, "HSE06": -5.25}, {"member": "Sc", "note": "In every method the polar cell lies 32 to 34% of the way from the pure phase to the tetragonal phase, so its piezoelectric constants can be far from an undistorted one's. Of two searches for the stress-free polar phase, before any neutral vacancy was added, the less distorted cell was kept, which lay 33% of the way to another phase or variant. The other, at 35%, was 9 meV per formula unit lower in r²SCAN+rVV10. The polar phase's softest strain has a modulus of 55 GPa in r²SCAN+rVV10, 41 GPa in r²SCAN, 52 GPa in PBEsol and 27 GPa in HSE06, so the constants d that involve it are uncertain. The polar phase's ions don't respond linearly to fields of ±1 MV/cm in r²SCAN+rVV10, so its linear values may hold only for much smaller ones.", "r²SCAN": 1.92, "HSE06": 4.9}, {"member": "B", "note": "No value in r²SCAN+rVV10. It relaxed to a structure nearer to the tetragonal phase."}, {"member": "In", "note": "In every method the polar cell lies 31 to 32% of the way from the pure phase to the antipolar phase, so its piezoelectric constants can be far from an undistorted one's. Of two searches for the stress-free polar phase, before any neutral vacancy was added, the less distorted cell was kept, which lay 32% of the way to another phase or variant. The other, at 34%, was 7 meV per formula unit lower in r²SCAN+rVV10.", "r²SCAN": -1.27, "PBEsol": -1.38, "LDA": -0.88}, {"member": "Nd", "note": "In every method the polar cell lies 44 to 45% of the way from the pure phase to the tetragonal phase, so its piezoelectric constants can be far from an undistorted one's.", "r²SCAN": -0.42}, {"member": "Sm", "note": "In every method the polar cell lies 31 to 33% of the way from the pure phase to the antipolar phase, so its piezoelectric constants can be far from an undistorted one's. Of two searches for the stress-free polar phase, before any neutral vacancy was added, the less distorted cell was kept, which lay 33% of the way to another phase or variant. The other, at 38%, was 26 meV per formula unit lower in r²SCAN+rVV10.", "PBEsol": -1.6, "HSE06": -1.39}, {"member": "Dy", "note": "In every method the polar cell lies 31 to 34% of the way from the pure phase to the antipolar phase, so its piezoelectric constants can be far from an undistorted one's. Of two searches for the stress-free polar phase, before any neutral vacancy was added, the less distorted cell was kept, which lay 32% of the way to another phase or variant. The other, at 38%, was 21 meV per formula unit lower in r²SCAN+rVV10. The polar phase's softest strain has a modulus of 38 GPa in r²SCAN+rVV10, 47 GPa in r²SCAN, 29 GPa in PBEsol, 49 GPa in LDA and 52 GPa in HSE06, so the constants d that involve it are uncertain.", "r²SCAN": -0.68, "PBEsol": -0.72, "LDA": 0.25, "HSE06": -0.57}, {"member": "Er", "note": "In r²SCAN+rVV10, r²SCAN, LDA and HSE06 the polar cell lies 25 to 32% of the way from the pure phase to the antipolar phase or the tetragonal phase, so its piezoelectric constants can be far from an undistorted one's. Of two searches for the stress-free polar phase, before any neutral vacancy was added, the less distorted cell was kept, which lay 25% of the way to another phase or variant. The other, at 38%, was 22 meV per formula unit lower in r²SCAN+rVV10.", "r²SCAN": -1.47, "PBEsol": -1.5}, {"member": "Yb", "note": "In every method the polar cell lies 33 to 36% of the way from the pure phase to the tetragonal phase, so its piezoelectric constants can be far from an undistorted one's.", "r²SCAN": -0.93, "PBEsol": -1.16, "LDA": -1.17, "HSE06": -0.72}, {"member": "Lu", "note": "In every method the polar cell lies 32 to 34% of the way from the pure phase to the tetragonal phase, so its piezoelectric constants can be far from an undistorted one's.", "r²SCAN": -0.87, "PBEsol": -1.11, "LDA": -1.19, "HSE06": -0.68}, {"member": "Sb", "note": "Its own record lists a doubt. The polar phase's softest strain has a modulus of 59 GPa in r²SCAN+rVV10, 49 GPa in r²SCAN, 54 GPa in PBEsol, 64 GPa in LDA and 32 GPa in HSE06, so the constants d that involve it are uncertain.", "r²SCAN": -3.67, "PBEsol": -3.65, "LDA": -3.52, "HSE06": -5.81}, {"member": "Bi", "note": "In PBEsol and LDA the polar cell lies 25 to 26% of the way from the pure phase to the antipolar phase, so its piezoelectric constants can be far from an undistorted one's. The polar phase's softest strain has a modulus of 48 GPa in r²SCAN+rVV10, 35 GPa in r²SCAN, 40 GPa in PBEsol, 58 GPa in LDA and 51 GPa in HSE06, so the constants d that involve it are uncertain.", "r²SCAN": 0.04, "HSE06": -0.94}, {"member": "Cr", "note": "No value in r²SCAN+rVV10. It's unstable against some strain, so nothing that rests on its stiffness is given. Its own record lists a doubt. In r²SCAN+rVV10 the polar cell would deform if it were wholly free. The polar phase's softest strain has a modulus of 20 GPa in r²SCAN, 41 GPa in PBEsol, 49 GPa in LDA and 31 GPa in HSE06, so the constants d that involve it are uncertain.", "PBEsol": -6.33, "LDA": -5.44, "HSE06": -8.24}, {"member": "Fe", "note": "Its own record lists a doubt. In PBEsol the polar phase's gap is under 0.6 eV, where a functional's error in the gap can weigh heavily on the responses. In the polar phase the DFT code warned of lower_energy_magnetic_state.", "r²SCAN": -3.88, "PBEsol": -4.7, "HSE06": -3.45}, {"member": "Pr", "note": "In every method the polar cell lies 44% of the way from the pure phase to the tetragonal phase, so its piezoelectric constants can be far from an undistorted one's.", "r²SCAN": -0.67}, {"member": "Eu", "note": "In every method the polar cell lies 31 to 33% of the way from the pure phase to the antipolar phase, so its piezoelectric constants can be far from an undistorted one's. Of two searches for the stress-free polar phase, before any neutral vacancy was added, the less distorted cell was kept, which lay 33% of the way to another phase or variant. The other, at 38%, was 25 meV per formula unit lower in r²SCAN+rVV10.", "r²SCAN": -1.41, "PBEsol": -1.26}, {"member": "Tb", "note": "In every method the polar cell lies 31 to 33% of the way from the pure phase to the antipolar phase, so its piezoelectric constants can be far from an undistorted one's. Of two searches for the stress-free polar phase, before any neutral vacancy was added, the less distorted cell was kept, which lay 33% of the way to another phase or variant. The other, at 38%, was 23 meV per formula unit lower in r²SCAN+rVV10.", "r²SCAN": -0.87, "PBEsol": -0.65, "HSE06": -0.75}, {"member": "Ho", "note": "In every method the polar cell lies 31 to 34% of the way from the pure phase to the antipolar phase, so its piezoelectric constants can be far from an undistorted one's. Of two searches for the stress-free polar phase, before any neutral vacancy was added, the less distorted cell was kept, which lay 32% of the way to another phase or variant. The other, at 38%, was 20 meV per formula unit lower in r²SCAN+rVV10.", "r²SCAN": -0.54, "PBEsol": -0.32, "HSE06": -0.42}, {"member": "Tm", "note": "In every method the polar cell lies 33 to 37% of the way from the pure phase to the tetragonal phase, so its piezoelectric constants can be far from an undistorted one's.", "r²SCAN": -1.0, "PBEsol": -1.22, "LDA": -1.22, "HSE06": -0.78}]}, {"quantity": "the tetragonal phase's mean static permittivity", "methods_and_checks": ["DFT, for one domain at 0 K, from structures that the learned potential PET-MAD proposed. Each functional has its own relaxations. Against measurements, the static permittivity of stress-free cells in r²SCAN+rVV10 had errors of −31 to +145% (8 values) in HfO2 and its alloys and −11 to +27% (6 values) in ZrO2 and its alloys."], "members": [{"member": "Al", "note": "No value in r²SCAN+rVV10. It distorted past our own limits for counting it as that phase."}, {"member": "Y", "note": "In r²SCAN+rVV10 it's nearer to the cubic phase than to the tetragonal one. In every method the tetragonal cell has distorted with the cell's own period, and only 55 to 62% of the Hf and Zr that could have eight bonds keep them. That can halve its permittivity.", "r²SCAN+rVV10": 29.0, "PBEsol": 31.0, "LDA": 27.7, "HSE06": 29.0}, {"member": "La", "note": "In r²SCAN+rVV10 it's nearer to the cubic phase than to the tetragonal one. In every method the tetragonal cell has distorted with the cell's own period, and only 18 to 31% of the Hf and Zr that could have eight bonds keep them. That can halve its permittivity.", "r²SCAN+rVV10": 29.7, "LDA": 31.5, "HSE06": 29.0}, {"member": "Gd", "note": "In r²SCAN+rVV10 it's nearer to the cubic phase than to the tetragonal one. In every method the tetragonal cell has distorted with the cell's own period, and only 43 to 62% of the Hf and Zr that could have eight bonds keep them. That can halve its permittivity.", "r²SCAN+rVV10": 30.1, "r²SCAN": 31.7, "PBEsol": 31.1, "LDA": 29.1, "HSE06": 29.3}, {"member": "Ga", "note": "In every method the tetragonal cell has distorted with the cell's own period, and only 62 to 68% of the Hf and Zr that could have eight bonds keep them. That can halve its permittivity.", "r²SCAN+rVV10": 24.7, "r²SCAN": 25.3, "PBEsol": 26.5, "LDA": 24.9, "HSE06": 24.5}, {"member": "Sc", "note": "In r²SCAN+rVV10 it's nearer to the cubic phase than to the tetragonal one. In r²SCAN+rVV10, r²SCAN, PBEsol and HSE06 the tetragonal cell has distorted with the cell's own period, and only 55 to 74% of the Hf and Zr that could have eight bonds keep them. That can halve its permittivity.", "r²SCAN+rVV10": 29.9, "r²SCAN": 32.4, "PBEsol": 33.3, "LDA": 30.8, "HSE06": 32.5}, {"member": "B", "note": "No value in r²SCAN+rVV10. It distorted past our own limits for counting it as that phase."}, {"member": "In", "note": "In r²SCAN+rVV10 it's nearer to the cubic phase than to the tetragonal one. In every method the tetragonal cell has distorted with the cell's own period, and only 37 to 49% of the Hf and Zr that could have eight bonds keep them. That can halve its permittivity.", "r²SCAN+rVV10": 26.7, "r²SCAN": 28.2, "PBEsol": 29.7, "LDA": 27.2, "HSE06": 31.1}, {"member": "Nd", "note": "In r²SCAN+rVV10 it's nearer to the cubic phase than to the tetragonal one. In every method the tetragonal cell has distorted with the cell's own period, and only 31 to 37% of the Hf and Zr that could have eight bonds keep them. That can halve its permittivity. In r²SCAN+rVV10 the tetragonal cell would deform if it were wholly free, so its permittivity is only that of a held cell. The other methods weren't tested for that.", "PBEsol": 30.0, "LDA": 27.0, "HSE06": 29.7}, {"member": "Sm", "note": "In r²SCAN+rVV10 it's nearer to the cubic phase than to the tetragonal one. In every method the tetragonal cell has distorted with the cell's own period, and only 31 to 43% of the Hf and Zr that could have eight bonds keep them. That can halve its permittivity.", "r²SCAN+rVV10": 29.0, "r²SCAN": 32.6, "PBEsol": 29.7, "LDA": 26.7, "HSE06": 30.9}, {"member": "Dy", "note": "In r²SCAN+rVV10 it's nearer to the cubic phase than to the tetragonal one. In every method the tetragonal cell has distorted with the cell's own period, and only 49 to 62% of the Hf and Zr that could have eight bonds keep them. That can halve its permittivity.", "r²SCAN+rVV10": 29.3, "r²SCAN": 30.9, "PBEsol": 31.1, "LDA": 28.2, "HSE06": 28.9}, {"member": "Er", "note": "In r²SCAN+rVV10 it's nearer to the cubic phase than to the tetragonal one. In every method the tetragonal cell has distorted with the cell's own period, and only 55 to 62% of the Hf and Zr that could have eight bonds keep them. That can halve its permittivity.", "r²SCAN+rVV10": 28.9, "r²SCAN": 30.9, "PBEsol": 31.2, "LDA": 27.7, "HSE06": 29.2}, {"member": "Yb", "note": "In r²SCAN+rVV10 it's nearer to the cubic phase than to the tetragonal one. In r²SCAN, PBEsol and HSE06 the tetragonal cell has distorted with the cell's own period, and only 37 to 74% of the Hf and Zr that could have eight bonds keep them. That can halve its permittivity.", "r²SCAN+rVV10": 31.3, "r²SCAN": 30.9, "PBEsol": 33.4, "LDA": 30.5, "HSE06": 28.6}, {"member": "Lu", "note": "In r²SCAN+rVV10 it's nearer to the cubic phase than to the tetragonal one. In r²SCAN, PBEsol and HSE06 the tetragonal cell has distorted with the cell's own period, and only 43 to 74% of the Hf and Zr that could have eight bonds keep them. That can halve its permittivity.", "r²SCAN+rVV10": 31.1, "r²SCAN": 31.0, "PBEsol": 33.6, "LDA": 30.1, "HSE06": 28.7}, {"member": "Sb", "note": "In every method the tetragonal cell has distorted with the cell's own period, and only 55 to 62% of the Hf and Zr that could have eight bonds keep them. That can halve its permittivity. In r²SCAN+rVV10 the tetragonal cell would deform if it were wholly free, so its permittivity is only that of a held cell. The other methods weren't tested for that.", "LDA": 45.0}, {"member": "Bi", "note": "In every method the tetragonal cell has distorted with the cell's own period, and only 37 to 43% of the Hf and Zr that could have eight bonds keep them. That can halve its permittivity.", "r²SCAN+rVV10": 37.5, "r²SCAN": 39.1, "PBEsol": 38.3, "LDA": 36.8, "HSE06": 39.6}, {"member": "Cr", "note": "In every method the tetragonal cell has distorted with the cell's own period, and only 31 to 37% of the Hf and Zr that could have eight bonds keep them. That can halve its permittivity. In PBEsol the tetragonal phase's gap is under 0.6 eV, where a functional's error in the gap can weigh heavily on the responses.", "r²SCAN+rVV10": 26.3, "r²SCAN": 27.7, "PBEsol": 27.7, "HSE06": 27.1}, {"member": "Fe", "note": "In r²SCAN+rVV10, r²SCAN, PBEsol and HSE06 the tetragonal cell has distorted with the cell's own period, and only 55 to 74% of the Hf and Zr that could have eight bonds keep them. That can halve its permittivity. In PBEsol the tetragonal phase's gap is under 0.6 eV, where a functional's error in the gap can weigh heavily on the responses.", "r²SCAN+rVV10": 28.7, "r²SCAN": 29.6, "PBEsol": 33.8, "HSE06": 28.2}, {"member": "Pr", "note": "In r²SCAN+rVV10 it's nearer to the cubic phase than to the tetragonal one. In every method the tetragonal cell has distorted with the cell's own period, and only 31 to 37% of the Hf and Zr that could have eight bonds keep them. That can halve its permittivity. In r²SCAN+rVV10 the tetragonal cell would deform if it were wholly free, so its permittivity is only that of a held cell. The other methods weren't tested for that. The tetragonal phase's atoms moved further after its cell was relaxed, which leaves a stress of 0.6 GPa in PBEsol.", "PBEsol": 29.6, "LDA": 27.3, "HSE06": 28.9}, {"member": "Eu", "note": "In r²SCAN+rVV10 it's nearer to the cubic phase than to the tetragonal one. In every method the tetragonal cell has distorted with the cell's own period, and only 37 to 62% of the Hf and Zr that could have eight bonds keep them. That can halve its permittivity.", "r²SCAN+rVV10": 30.6, "r²SCAN": 32.6, "PBEsol": 31.2, "HSE06": 30.0}, {"member": "Tb", "note": "In r²SCAN+rVV10 it's nearer to the cubic phase than to the tetragonal one. In every method the tetragonal cell has distorted with the cell's own period, and only 49 to 62% of the Hf and Zr that could have eight bonds keep them. That can halve its permittivity.", "r²SCAN+rVV10": 29.6, "r²SCAN": 31.1, "PBEsol": 31.1, "LDA": 28.6, "HSE06": 29.0}, {"member": "Ho", "note": "In r²SCAN+rVV10 it's nearer to the cubic phase than to the tetragonal one. In every method the tetragonal cell has distorted with the cell's own period, and only 49 to 62% of the Hf and Zr that could have eight bonds keep them. That can halve its permittivity.", "r²SCAN+rVV10": 29.0, "r²SCAN": 30.8, "PBEsol": 31.2, "LDA": 27.9, "HSE06": 29.0}, {"member": "Tm", "note": "In r²SCAN+rVV10 it's nearer to the cubic phase than to the tetragonal one. In HSE06 the tetragonal cell has distorted with the cell's own period, and only 74% of the Hf and Zr that could have eight bonds keep them. That can halve its permittivity.", "r²SCAN+rVV10": 32.8, "r²SCAN": 34.8, "PBEsol": 36.4, "LDA": 31.1, "HSE06": 33.9}]}, {"quantity": "the monoclinic phase's mean static permittivity", "methods_and_checks": ["DFT, for one domain at 0 K, from structures that the learned potential PET-MAD proposed. Each functional has its own relaxations. Against measurements, the static permittivity of stress-free cells in r²SCAN+rVV10 had errors of −31 to +145% (8 values) in HfO2 and its alloys and −11 to +27% (6 values) in ZrO2 and its alloys."], "members": [{"member": "Al", "r²SCAN+rVV10": 18.5, "PBEsol": 19.6, "LDA": 18.6, "HSE06": 18.0}, {"member": "Y", "r²SCAN+rVV10": 17.6, "r²SCAN": 18.0, "PBEsol": 18.5, "LDA": 17.5, "HSE06": 17.3}, {"member": "La", "note": "In r²SCAN, PBEsol, LDA and HSE06 the monoclinic cell lies 25 to 28% of the way from the pure phase to the tetragonal phase, so its permittivity can be far from an undistorted one's.", "r²SCAN+rVV10": 20.6, "r²SCAN": 20.8, "PBEsol": 20.9, "LDA": 20.0, "HSE06": 20.3}, {"member": "Gd", "r²SCAN+rVV10": 18.0, "r²SCAN": 18.4, "PBEsol": 18.8, "LDA": 17.8, "HSE06": 17.8}, {"member": "Ga", "note": "Its own record lists a doubt. In r²SCAN+rVV10 the monoclinic cell would deform if it were wholly free, so its permittivity is only that of a held cell. The other methods weren't tested for that.", "PBEsol": 18.5, "LDA": 18.6, "HSE06": 17.2}, {"member": "Sc", "r²SCAN+rVV10": 17.6, "r²SCAN": 18.0, "PBEsol": 18.5, "LDA": 17.6, "HSE06": 17.3}, {"member": "B", "note": "No value in r²SCAN+rVV10. It distorted past our own limits for counting it as that phase."}, {"member": "In", "r²SCAN+rVV10": 17.1, "r²SCAN": 17.4, "PBEsol": 18.1, "LDA": 17.1, "HSE06": 16.9}, {"member": "Nd", "note": "Its own record lists a doubt. Of two searches for the stress-free monoclinic phase, before any neutral vacancy was added, the less distorted cell was kept, which lay 18% of the way to another phase or variant. The other, at 26%, was 4 meV per formula unit lower in r²SCAN+rVV10.", "r²SCAN+rVV10": 18.9, "r²SCAN": 19.3, "PBEsol": 19.5, "LDA": 18.5, "HSE06": 18.5}, {"member": "Sm", "r²SCAN+rVV10": 18.3, "r²SCAN": 18.8, "PBEsol": 19.1, "LDA": 18.0, "HSE06": 18.1}, {"member": "Dy", "r²SCAN+rVV10": 17.7, "r²SCAN": 18.2, "PBEsol": 18.6, "LDA": 17.6, "HSE06": 17.5}, {"member": "Er", "r²SCAN+rVV10": 17.5, "PBEsol": 18.3, "LDA": 17.4, "HSE06": 17.3}, {"member": "Yb", "note": "In r²SCAN+rVV10 and HSE06 the monoclinic cell lies 25% of the way from the pure phase to the tetragonal phase, so its permittivity can be far from an undistorted one's.", "r²SCAN+rVV10": 17.8, "r²SCAN": 18.1, "PBEsol": 18.6, "LDA": 17.8, "HSE06": 17.5}, {"member": "Lu", "note": "In r²SCAN+rVV10 and HSE06 the monoclinic cell lies 25% of the way from the pure phase to the tetragonal phase, so its permittivity can be far from an undistorted one's.", "r²SCAN+rVV10": 17.8, "r²SCAN": 18.1, "PBEsol": 18.7, "LDA": 17.8, "HSE06": 17.5}, {"member": "Sb", "r²SCAN+rVV10": 21.8, "r²SCAN": 22.4, "PBEsol": 22.7, "LDA": 21.3, "HSE06": 21.6}, {"member": "Bi", "r²SCAN+rVV10": 21.2, "r²SCAN": 21.7, "PBEsol": 22.1, "LDA": 20.9, "HSE06": 21.1}, {"member": "Cr", "note": "Its own record lists a doubt. In PBEsol the monoclinic phase's gap is under 0.6 eV, where a functional's error in the gap can weigh heavily on the responses. The monoclinic phase's atoms moved further after its cell was relaxed, which leaves a stress of 0.4 GPa in r²SCAN+rVV10.", "r²SCAN+rVV10": 18.3, "r²SCAN": 18.3, "PBEsol": 19.6, "HSE06": 17.5}, {"member": "Fe", "note": "Its own record lists a doubt. In PBEsol the monoclinic phase's gap is under 0.6 eV, where a functional's error in the gap can weigh heavily on the responses. In the monoclinic phase the DFT code warned of lower_energy_magnetic_state.", "r²SCAN+rVV10": 18.9, "r²SCAN": 19.2, "HSE06": 18.2}, {"member": "Pr", "note": "In r²SCAN and HSE06 the monoclinic cell lies 26 to 28% of the way from the pure phase to the tetragonal phase, so its permittivity can be far from an undistorted one's.", "r²SCAN+rVV10": 19.4, "r²SCAN": 20.1, "PBEsol": 20.1, "LDA": 18.9, "HSE06": 19.7}, {"member": "Eu", "r²SCAN+rVV10": 18.1, "r²SCAN": 18.6, "PBEsol": 19.0, "LDA": 18.0, "HSE06": 18.0}, {"member": "Tb", "r²SCAN+rVV10": 17.8, "r²SCAN": 18.3, "PBEsol": 18.7, "LDA": 17.7, "HSE06": 17.7}, {"member": "Ho", "r²SCAN+rVV10": 17.6, "r²SCAN": 18.0, "PBEsol": 18.5, "LDA": 17.5, "HSE06": 17.4}, {"member": "Tm", "r²SCAN+rVV10": 17.4, "r²SCAN": 17.7, "PBEsol": 18.2, "LDA": 17.3, "HSE06": 17.1}]}]}